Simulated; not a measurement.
{"reaction": "SbH2(OtBu) → SbH + tBuOH", "what": "Reductive elimination of H–OtBu from (tert-butoxo)dihydridoantimony, in the gas", "ligands": {"OtBu": "tert-butoxo"}, "about": "Each species is calculated as one uncharged molecule in vacuum, in its lowest form found, whatever its form in a real solid, liquid or vapour. Molecules are chosen to fill series, and some have never been made.", "series": ["Reductive elimination of H–OtBu from MH2(OtBu), in the gas", "Reductive elimination of H–X from SbH2X, in the gas"], "method": {"program": "The DFT code, in Gaussian basis sets, with all electrons and scalar relativity (X2C).", "structures": "Shapes, conformers and spins were searched with the learned potential OrbMol-v2. The lowest few of each spin were then relaxed in PBE0-D3(BJ), which also gave the harmonic vibrations. That used x2c-TZVPPall on C and H, and the energies' basis on other atoms.", "energies": "Single points on those structures, each with a search for lower electronic states, in x2c-TZVPPall (quadruple zeta from K on) with added diffuse functions, and with no counterpoise correction. Open shells are unrestricted, and so is a singlet where that lowers it. Each species has the spin that is lowest in ωB97M-V, which is the main method. ωB97M(2) is a double hybrid.", "CCSD(T)": "On restricted Hartree–Fock orbitals, in x2c-TZVPPall, plus MP2's change on going to x2c-QZVPPall with added diffuse functions. Hf to Hg instead have cc-pwCVTZ-PP and cc-pwCVQZ-PP, with core potentials. The valence is correlated, with any shells just under it, and the rest is frozen. It isn't extrapolated to a complete basis.", "thermal_terms": "An ideal gas at 1 bar, of rigid rotors with PBE0-D3(BJ)'s unscaled harmonic vibrations. The entropy of modes under about 100 cm⁻¹ is damped by Grimme's formula. Only one conformer counts, so entropies and free energies of floppy molecules are rough. All the methods share these terms, and the spin–orbit shift.", "charges_and_bond_orders": "Intrinsic charges and spin populations come from the DFT code's own form of intrinsic atomic orbitals, and bond orders are Wiberg–Mayer indices in similar orbitals.", "spin_orbit_coupling": "Its shift is that of self-consistent two-component PBE0, in a triple-zeta basis with spin–orbit core potentials on heavy atoms. A light degenerate radical has its first-order lowering instead, and a free F, Cl or Br atom has its hydride's shift plus that lowering (an atom's from the DFT code's built-in PBE atom)."}, "check_against_measurements": "This reaction counts as unchecked, as the check had too few cases like it. On 16 measured enthalpies of reductive elimination (of H2, CH4, SiH4 or a halogen, mostly from groups 13 and 14), ωB97M-V is off by a mean of 11 kJ/mol (3.7%), and passes the marks that were set beforehand.", "check_of_the_search": "Of 139 random reactions that were searched again, with 2.5 times the effort and other random starts, 0 of 263 species and 2 of 32 saddles came out over 4 kJ/mol lower. The largest fall in a barrier was 41 kJ/mol (13%). The reaction enthalpies moved by a mean of 0.1 kJ/mol (0.04%). That leaves out 1 whose repeat hadn't ended.", "products_less_reactants": {"enthalpy_at_298_K_kJ_per_mol": {"ωB97M-V": 86.9, "PBE0-D3(BJ)": 86.2, "r²SCAN-D4": 87.2, "ωB97M(2)": 93.6, "CCSD(T)": 85.7}, "agreement": "The 5 values agree on its sign. They span 8 kJ/mol, or 9% of ωB97M-V's.", "its_parts_kJ_per_mol": {"ωB97M-V electronic energy": 84.7, "spin–orbit shift": -4.4, "PBE0-D3(BJ) zero-point energy": 2.7, "heating to 298 K": 3.9}, "PBE0-D3(BJ)_entropy_at_298_K_J_per_mol_K": 144, "ωB97M-V_Gibbs_energy_at_1_bar_kJ_per_mol": {"298 K": 44, "500 K": 14, "700 K": -16}, "D3(BJ)_dispersion's_part_of_PBE0's_value_kJ_per_mol": 12.5}, "barrier": {"path": "One step, in the reactant's spin, in which a hydrogen moves from the centre to the ligand, which leaves. No other mechanism was searched, and one may be faster. No saddle in the product's spin was searched, nor the crossing to it, so the real rate may be higher or lower by powers of ten.", "search": "It's the lowest found in 24 tries with the learned potential OrbMol-v2, refined in PBE0-D3(BJ). Only the potential's own saddle, which lies close by, was followed downhill to both sides.", "check_against_measurements": "This reaction counts as unchecked, as the check had too few cases like it. A check on 9 measured activation energies (of β-hydride elimination from alkyls of B, Al and Ga, and of the decay of SiH4, Si2H6 and GeH4) missed its marks, as only 5 gave a saddle in PBE0. With ωB97M-V added for such saddles, 9 of the same cases give one, and ωB97M-V is off by a mean of 10 kJ/mol (6.3%), and most on Si2H6, whose saddle lies under its products. Its changes between like molecules are 83% off, and too few are clear for a verdict.", "notes": ["The saddle is a singlet, and leads to products of that spin or to their complex. Reaching the triplet product needs a change of spin, and a saddle in that spin may lie lower."], "from_the_separate_reactants_to_the_saddle_without_tunnelling": {"enthalpy_at_298_K_kJ_per_mol": {"ωB97M-V": 193.4, "PBE0-D3(BJ)": 183.3, "r²SCAN-D4": 177.1, "ωB97M(2)": 190.3, "CCSD(T)": 186.4}, "agreement": "The 5 values agree on its sign. They span 16 kJ/mol, or 8% of ωB97M-V's.", "its_parts_kJ_per_mol": {"ωB97M-V electronic energy": 201.3, "spin–orbit shift": -1.8, "PBE0-D3(BJ) zero-point energy": -6.0, "heating to 298 K": -0.1}, "PBE0-D3(BJ)_entropy_at_298_K_J_per_mol_K": 0, "ωB97M-V_Gibbs_energy_at_1_bar_kJ_per_mol": {"298 K": 193, "500 K": 193, "700 K": 193}, "D3(BJ)_dispersion's_part_of_PBE0's_value_kJ_per_mol": -0.1}, "saddle_in_PBE0-D3(BJ)": {"imaginary_wavenumber_cm⁻¹": 1534, "breaking": [{"bond": "Sb–H", "length_Å": 1.824, "order": 0.65}, {"bond": "Sb–O", "length_Å": 2.161, "order": 0.72}], "forming": [{"bond": "O–H", "length_Å": 1.345, "order": 0.3}], "moving_hydrogen's_intrinsic_charge_e": 0.19, "centre's_intrinsic_charge_e": 0.27, "atoms_Å": "Sb 0.000 0.000 0.000; H -0.263 1.135 1.262; H 1.359 -0.713 0.985; C 0.371 -0.774 3.610; C -0.146 -1.822 2.638; C 0.293 -3.213 3.068; C -1.653 -1.748 2.495; O 0.448 -1.637 1.337; H 1.459 -0.820 3.675; H -0.040 -0.947 4.606; H 0.084 0.230 3.295; H 1.381 -3.267 3.118; H -0.058 -3.959 2.354; H -0.112 -3.454 4.054; H -2.010 -2.509 1.799; H -1.961 -0.766 2.123; H -2.140 -1.904 3.459"}}, "rates": {"method": "Transition-state theory for this one path, with no tunnelling or recrossing. It's capped where the step or its reverse would outrun the collisions of hard spheres 5 Å across. No saddle in the product's spin was searched, nor the crossing to it, so the real rate may be higher or lower by powers of ten. It's the forward rate alone, in the high-pressure limit, so a small molecule at a reactor's pressure can be far slower, and a surface far faster. The rates aren't checked against measurements, and an error of 10 kJ/mol changes one 8-fold at 300 °C. The methods share their entropies, whose error can be tenfold too, and isn't in the spread.", "200 °C": {"log10_of_the_rate_per_s": {"ωB97M-V": -8.3, "PBE0-D3(BJ)": -7.2, "r²SCAN-D4": -6.5, "ωB97M(2)": -8.0, "CCSD(T)": -7.6}, "spread_across_methods_in_powers_of_ten": 1.8, "in_ωB97M-V": {"set_by": "the saddle", "ΔH_kJ_per_mol": 193, "log10_of_the_prefactor_of_exp(−ΔH/RT)_per_s": 12.9}}, "300 °C": {"log10_of_the_rate_per_s": {"ωB97M-V": -4.5, "PBE0-D3(BJ)": -3.6, "r²SCAN-D4": -3.1, "ωB97M(2)": -4.3, "CCSD(T)": -3.9}, "spread_across_methods_in_powers_of_ten": 1.5, "in_ωB97M-V": {"set_by": "the saddle", "ΔH_kJ_per_mol": 192, "log10_of_the_prefactor_of_exp(−ΔH/RT)_per_s": 13.0}}, "400 °C": {"log10_of_the_rate_per_s": {"ωB97M-V": -1.9, "PBE0-D3(BJ)": -1.1, "r²SCAN-D4": -0.6, "ωB97M(2)": -1.6, "CCSD(T)": -1.3}, "spread_across_methods_in_powers_of_ten": 1.3, "in_ωB97M-V": {"set_by": "the saddle", "ΔH_kJ_per_mol": 192, "log10_of_the_prefactor_of_exp(−ΔH/RT)_per_s": 13.0}}}, "species": [{"species": "SbH2(OtBu)", "name": "(tert-butoxo)dihydridoantimony", "formula": "C4H11OSb", "spin": "singlet", "starts_relaxed": {"by the learned potential": 32, "by DFT, until clearly higher": 3}, "in_PBE0-D3(BJ)": {"bonds_to_the_centre": [{"ligand": "H", "count": 2, "distances_Å": {"Sb–H": 1.722}, "bond_order": 0.94, "relaxed_force_constant_N_per_m": 213, "ligand's_intrinsic_charge_e": -0.13}, {"ligand": "OtBu", "count": 1, "distances_Å": {"Sb–O": 1.959}, "bond_order": 0.78, "relaxed_force_constant_N_per_m": 307, "ligand's_intrinsic_charge_e": -0.46}], "angles_degrees": {"H–Sb–H": [90], "H–Sb–O": [98, 99]}, "centre's_charge_e": {"intrinsic": 0.72, "Bader": 1.32}, "dipole_moment_D": 0.91, "highest_filled_level_eV": -7.36, "orbital_gap_eV": 6.46, "zero_point_energy_kJ_per_mol": 365.1, "entropy_at_298_K_J_per_mol_K": 392, "strongest_harmonic_infrared_bands_[cm⁻¹,km/mol]": [[708, 50], [964, 142], [1213, 133], [1913, 369], [3136, 84]], "atoms_Å": "Sb 0.000 0.000 0.000; H -1.698 0.083 -0.275; H -0.142 1.258 1.169; C 0.039 -0.807 3.511; C -0.649 -1.679 2.471; C -0.486 -3.150 2.826; C -2.123 -1.327 2.363; O 0.015 -1.540 1.211; H 1.097 -1.065 3.576; H -0.414 -0.947 4.495; H -0.046 0.250 3.252; H 0.573 -3.410 2.862; H -0.968 -3.774 2.073; H -0.933 -3.366 3.799; H -2.600 -1.917 1.579; H -2.263 -0.268 2.133; H -2.632 -1.531 3.307"}}, {"species": "SbH", "name": "antimony monohydride", "formula": "HSb", "spin": "triplet", "⟨S²⟩_in_ωB97M-V": 2.005, "spins_tried": ["singlet", "triplet"], "starts_relaxed": {"by the learned potential": 18, "by DFT, until clearly higher": 2}, "in_PBE0-D3(BJ)": {"bonds_to_the_centre": [{"ligand": "H", "count": 1, "distances_Å": {"Sb–H": 1.716}, "bond_order": 0.99, "relaxed_force_constant_N_per_m": 221, "ligand's_intrinsic_charge_e": -0.08}], "centre's_charge_e": {"intrinsic": 0.08, "Bader": 0.33}, "centre's_intrinsic_spin_population": 2.05, "dipole_moment_D": 0.19, "highest_filled_level_eV": -6.46, "orbital_gap_eV": 3.59, "zero_point_energy_kJ_per_mol": 11.6, "entropy_at_298_K_J_per_mol_K": 212, "strongest_harmonic_infrared_bands_[cm⁻¹,km/mol]": [[1936, 176]], "atoms_Å": "Sb 0.000 0.000 0.000; H -1.532 -0.690 0.351"}}, {"species": "tBuOH", "name": "tert-butanol", "formula": "C4H10O", "smiles": "CC(C)(C)O", "spin": "singlet"}], "run_times": ["search over shapes, conformers and spins, with the learned potential OrbMol-v2, 3 runs (2 to 17 atoms): 10 to 113 s each on 4 vCPUs (AMD EPYC).", "PBE0-D3(BJ) relaxations and vibrations, in the DFT code (17 atoms): 270 s on 8 vCPUs (AMD EPYC).", "single points in four functionals, with PBE0's charges and bond orders, in the DFT code, 2 runs (17 atoms): 111 to 212 s each on 8 vCPUs (AMD EPYC, Intel Xeon).", "PBE0-D3(BJ) relaxations and vibrations, in the DFT code, 2 runs (2 to 15 atoms): 30 s each on 4 vCPUs (AMD EPYC).", "single points in four functionals, with PBE0's charges and bond orders, in the DFT code, 2 runs (2 to 15 atoms): 19 to 38 s each on 4 vCPUs (AMD EPYC).", "PBE0 single points without and with spin–orbit coupling, in the DFT code, 4 runs (2 to 17 atoms): 5 to 23 s each on 4 vCPUs (AMD EPYC).", "CCSD(T) in a triple-zeta basis, and MP2 in a quadruple-zeta one, in the DFT code, 3 runs (15 to 17 atoms): 28 to 287 s each on 16 vCPUs (AMD EPYC).", "CCSD(T) in a triple-zeta basis, and MP2 in a quadruple-zeta one, in the DFT code (2 atoms): 8 s on 4 vCPUs (AMD EPYC).", "search for the saddle point, with the learned potential OrbMol-v2 (17 atoms): 310 s on 4 vCPUs (AMD EPYC).", "PBE0-D3(BJ) saddle search and vibrations, in the DFT code (17 atoms): 126 s on 8 vCPUs (AMD EPYC)."]}